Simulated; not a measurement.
{"property": "XPS core-level shifts at a defect", "host": "rutile SnO₂", "formula": "SnO2", "space_group": "P4_2/mnm", "defect": "In on a site of Sn next to a vacancy of O", "symbol": "In_Sn–v_O(+1)", "charge": 1, "series": ["Core-level shifts of In in rutile SnO₂", "Core-level shifts of the host's atoms around a guest on a site of Sn next to a vacancy of O in rutile SnO₂"], "method": "Every value is calculated by DFT, and not measured, in the plane-wave PAW program VASP 6.6.1. The cell has 120 sites, on a lattice from r²SCAN in our DFT code, with one mean-value k-point, a cutoff of 410 eV and the PAW files In_d, O and Sn_d. The start is the lowest state of this charge in an earlier search of many sites, shapes and spins, in r²SCAN and HSE06. Its relaxation is in the meta-GGA r²SCAN, as a closed shell. That state's bonds, charges and core levels are used to choose at most three atoms, within 5.5 Å of the defect. On that structure, r²SCAN, the screened hybrid HSE06 and the GGA PBEsol give each one's binding energy as the difference of two total energies (ΔSCF), without and with a whole core hole. Its electron leaves the cell, the valence electrons relax, and the atoms and the other core electrons are held. The hole has no spin, and there is no spin–orbit coupling. Such an energy holds a constant of the PAW file, so only its shift is given, from a reference in the same supercell. Our own code aligns each cell with the perfect one by its far atoms' core levels, and takes out the potential of a charged defect's images, as Kumagai and Oba's point charges (Phys. Rev. B 89, 195205) in the crystal's calculated static permittivity. Bader charges are from critic2, with the smooth valence density summed in the whole density's basins, so they can differ from all-electron ones. The warm-ups start from neutral atoms' density, which in a charged cell draws a harmless warning from VASP's mixer (BRMIX).", "definitions": "A positive shift is to a higher binding energy. It's that between two peaks of one sample, with one Fermi level, in the limit of few defects. A defect that moves the Fermi level also moves all the peaks together, which isn't counted. A charged defect's own potential is counted, with no screening by free carriers or by a nearby defect of the other sign. The initial-state part is from the Kohn–Sham core level in the ground state, and the screening part is the rest, which is negative where the electrons screen the hole better than at the reference. The final state is the one that an SCF with a closed shell reached, and there are no satellites, widths or intensities. Few atoms lie beside a dilute defect, so a shift doesn't show that its peak could be seen. A small v is a vacancy.", "lab_check": "This method missed its lab check, whose mark was a mean miss of 25%. On 36 shifts of a host's atom with one or two known bonds changed, r²SCAN's mean miss was 0.63 eV, or 56% of the measured shifts' mean size (59% in HSE06 and 52% in PBEsol). Of the 34 that were measured at 0.3 eV or more, it gave 33 the right sign and 1 almost no shift, but it gave the smaller shift of Si–H in silicon the wrong sign. All are lines of O, C, Si, Ge or As, so no metal's line was checked, and none was measured at a lone defect in a bulk crystal. They are of the same bond at a surface, at an interface or in a film, where its strain, screening and charge differ. Our shift was too large in 13 of the 14 where our defect was charged (mostly O–H), and too small in 15 of the 22 where it was neutral. On 6 shifts between two forms of a guest, mostly in heavily doped or implanted samples, r²SCAN's mean miss was 2.55 eV (89%), with every sign right. Most of that miss is from two shifts in SiO₂ between forms of opposite charge, which it made about 2.5 times too large.", "known_error": "In our tests in r²SCAN, a cell about twice as large moved 35 shifts at 16 charged defects by a mean 0.02 eV (1.5% of their mean size) and at most 0.08, and 12 shifts at 6 neutral ones by a mean 0.04 eV (6%) and at most 0.15, at a deep defect in silicon. A cutoff of 600 eV with harder PAW files for the light elements moved 20 shifts by a mean 0.01 eV (0.7%). Like atoms' core levels in the perfect cells differ by up to 0.04 eV, and mostly by under 0.01, so a shift of under 0.1 eV means little. Searching 61 defects again, with three times the random moves, found a lower state at 7 of their 183 stable charges (4%).", "lines": [{"line": "In 3d", "atom": "In1", "which": "the defect's own In", "neighbours_in_r²SCAN": "5 O at 2.05 to 2.13 Å", "Bader_charge_in_r²SCAN_e": 1.94, "against": "the line of In_Sn(-1) in the same crystal", "shift_eV": {"r²SCAN": 1.27, "HSE06": 1.31, "PBEsol": 1.21}, "agreement_between_methods": "The three methods agree on the sign. They span 0.10 eV, or 8% of their mean size.", "parts_in_r²SCAN_eV": {"initial_state": 1.35, "screening": -0.08}, "alignment_and_images_included_in_r²SCAN_eV": 0.58, "reference_sites_in_r²SCAN": [{"neighbours": "6 O at 2.12 to 2.15 Å", "Bader_charge_e": 2.01}]}, {"line": "O 1s", "atom": "O3", "which": "the O whose bonds the defect changes most, or one of several such, which is on or near a site of its own, 2.1 Å from the nearest part of the defect", "neighbours_in_r²SCAN": "2 Sn at 1.99 to 2.12 Å and 1 In at 2.09 Å", "Bader_charge_in_r²SCAN_e": -1.25, "against": "the line of O in the perfect crystal", "shift_eV": {"r²SCAN": 0.51, "HSE06": 0.54, "PBEsol": 0.5}, "agreement_between_methods": "The three methods agree on the sign. They span 0.04 eV, or 8% of their mean size.", "parts_in_r²SCAN_eV": {"initial_state": 0.63, "screening": -0.12}, "alignment_and_images_included_in_r²SCAN_eV": 0.24, "reference_sites_in_r²SCAN": [{"neighbours": "3 Sn at 2.06 to 2.07 Å", "Bader_charge_e": -1.29}]}, {"line": "Sn 3d", "atom": "Sn7", "which": "the Sn whose bonds the defect changes most, or one of several such, which is on or near a site of its own, 2.3 Å from the nearest part of the defect", "neighbours_in_r²SCAN": "5 O at 1.95 to 2.04 Å", "Bader_charge_in_r²SCAN_e": 2.46, "against": "the line of Sn in the perfect crystal", "shift_eV": {"r²SCAN": 0.83, "HSE06": 0.87, "PBEsol": 0.78}, "agreement_between_methods": "The three methods agree on the sign. They span 0.09 eV, or 11% of their mean size.", "parts_in_r²SCAN_eV": {"initial_state": 0.88, "screening": -0.05}, "alignment_and_images_included_in_r²SCAN_eV": 0.23, "reference_sites_in_r²SCAN": [{"neighbours": "6 O at 2.06 to 2.07 Å", "Bader_charge_e": 2.58}]}], "structure_in_r²SCAN": {"shape": "One In lies on a 6-fold site of Sn, with 5 O at 2.05 to 2.13 Å. A 3-fold site of O is empty, 2.26 Å from the In.", "largest_force_eV_per_Å": 0.02, "triplet_above_the_closed_shell_at_this_structure_and_k_point_eV": 2.36, "nearest_and_most_shifted_atoms": {"columns": "atom, x, y and z (Å from the defect's middle), Bader charge (e), and initial-state shift (eV; In 3d, O 1s and Sn 3d) from its own site in the perfect crystal, or for one of the defect's own atoms from its reference", "rows": ["In1 0.522 -0.522 -0.855 +1.94 +1.35", "O2 1.396 -1.392 -2.496 -1.29 -0.11", "O3 1.300 -1.295 0.926 -1.25 +0.63", "O4 1.824 1.111 -0.712 -1.27 +0.11", "O5 -1.095 -1.845 -0.715 -1.27 +0.11", "O6 -0.523 0.522 -2.389 -1.27 -0.10", "Sn7 -2.157 2.151 0.848 +2.46 +0.88", "Sn8 0.553 -0.553 2.611 +2.47 +0.84", "O9 -2.823 1.001 2.395 -1.27 +0.72", "O10 -1.011 2.824 2.395 -1.27 +0.71", "O11 -2.826 1.003 -0.689 -1.27 +0.68", "O12 -1.016 2.836 -0.692 -1.27 +0.67", "O13 1.782 1.062 2.433 -1.28 +0.57", "O14 -1.050 -1.797 2.436 -1.28 +0.56", "Sn15 0.402 -0.397 -3.957 +2.59 -0.02", "O16 -0.490 0.485 4.046 -1.27 +0.48", "O17 -3.508 3.552 0.854 -1.29 +0.58"]}, "references": {"In_Sn(-1)": "One In lies on a 6-fold site of Sn, with 6 O at 2.12 to 2.15 Å."}, "primitive_cell_Å": ["0.0000 0.0000 3.2007", "4.7596 0.0000 0.0000", "0.0000 4.7596 0.0000"], "supercell_matrix": [[-2, 2, -1], [2, -1, -2], [-2, -2, 1]], "nearest_image_Å": 12.4}, "run_times": ["r²SCAN relaxation in VASP, with core levels and a triplet's single point, 2 runs (119 to 120 atoms): 381 to 747 s each on 16 vCPUs (AMD EPYC).", "r²SCAN relaxation of the perfect cell in VASP, with core levels (120 atoms): 275 s on 16 vCPUs (AMD EPYC).", "r²SCAN single point in VASP, and its Bader charges in critic2, 3 runs (119 to 120 atoms): 169 to 263 s each on 16 vCPUs (AMD EPYC, Intel Xeon).", "r²SCAN single points without a core hole and with each, in VASP, from a semilocal warm-up, 4 runs (119 to 120 atoms): 308 to 926 s each on 16 vCPUs (AMD EPYC).", "HSE06 single point without a core hole, in VASP, from a semilocal warm-up, 3 runs (119 to 120 atoms): 649 to 1,114 s each on 16 vCPUs (AMD EPYC).", "HSE06 single point with a core hole, in VASP, from a semilocal warm-up, 6 runs (119 to 120 atoms): 609 to 1,626 s each on 16 vCPUs (AMD EPYC).", "PBEsol single points without a core hole and with each, in VASP, from a semilocal warm-up, 4 runs (119 to 120 atoms): 220 to 490 s each on 16 vCPUs (AMD EPYC, Intel Xeon).", "PBEsol single point without a core hole, in VASP, from a semilocal warm-up (120 atoms): 95 s on 16 vCPUs (Intel Xeon)."]}